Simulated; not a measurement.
{"material": "amorphous Si₁O₁.₄₅N₀.₃₆ on Si₃Ge", "family": "amorphous insulators on silicon, germanium and other cubic channels", "design": {"channel": "Si3Ge", "host": "Si", "guest": "Si", "share": 0.2, "nitrogen": 0.2}, "what": "one periodic stack of amorphous Si₁O₁.₄₅N₀.₃₆ and Si₃Ge(001), with two interfaces", "formula": "Ge24N20O82Si112", "method": "A stack is periodic, with two abrupt interfaces on Si₃Ge(001), and has no native oxide, interlayer, hydrogen or fixed charge. The insulator has just enough extra anions to take the electrons of the faces' cut bonds. The channel is an unstrained, ordered cell of eight atoms, and not a random alloy. The insulator was melted and quenched between the faces by the learned potential PET-MAD, with every mass set to 25 u, under restraints that keep the channel whole, its back bonds free of anions, the anions apart and the film unpolarised. Then r²SCAN relaxed it for up to about eight steps at one k-point, with the channel's inner planes held, and lined up the two sides by the potentials at their atoms. The insulator's edges are medians over 6 cells of the glass alone, which PET-MAD quenched and r²SCAN relaxed. They are from PBE0 with 1/ε∞ of exact exchange, in one snapshot of PET-MAD's zero-point and 300 K vibrations. The channel's edges are HSE06's at r²SCAN's lattice, with the valence edge raised as spin–orbit coupling raises r²SCAN's. The code is our DFT code, but for the channel's lattice and spin–orbit shift and the glass's ε∞, which are VASP's.", "check_against_measurements": {"summary": "This method failed its check, against internal photoemission from one group on 12 channels and photoemission from seven groups on silicon. Between channels, a change in the insulator's conduction edge over the channel's valence edge was 0.68 eV off (root mean square), where 0.5 was allowed and predicting no change gives 0.70. A change of insulator was 0.69 eV off for electrons, against 0.64, and 0.87 for holes, against 0.92. Without silica, both were about twice as far off as predicting no change. Against internal photoemission, the conduction edges of insulators other than silica lay 0.5 eV too low on silicon, on average, and 0.5 eV too high on germanium. Barriers for holes were 0.7 eV too high on average, and Al₂O₃'s and HfO₂'s on silicon 0.9 to 2.3 eV too high. Nine of the alloy channels weren't compared, SiGe among them. The channel's gap, which the barrier for electrons subtracts, is unchecked, as are the density, the permittivity and the bonds.", "properties": {}}, "caveats": ["The potential feels no long-range field, and it sets where the ions near the interface end up, and so the interface's dipole. Melting eight pairs again in r²SCAN moved their mean barriers by up to 0.7 eV, and the standard errors leave that out.", "A stack has a gap if r²SCAN gives it over 0.3 eV at its one k-point. The others are averaged in, and the mean is unsound if they are the majority.", "By our own rule, a cell is partly crystallised if its cations' strongest Bragg peak is over half a perfect crystal's. Glassy ones have 0.15 to 0.4 of it, and some lie between.", "The hybrid's gaps of these glasses can miss those of real films by about 2 eV either way. Silica's is 9.9 eV against a measured 8.9 (Afanas'ev and Stesmans, 2000)."], "against_photoemission": "This very pair wasn't compared. In the check's SiO₂ on Si, the insulator's conduction edge over the channel's valence edge is 0.11 eV below the median of 3 series of measurements (whose values span 0.2 eV), and the barrier for holes is 1.13 eV above the median of 5 series of measurements (whose values span 0.5 eV). Nitrogen moves the valence edge, and this design may miss by another amount.", "this_stack": {"electron_barrier_ev": 2.225, "hole_barrier_ev": 4.256, "r2scan_gap_at_one_k_point_ev": 0.86}, "mean_of_all_stacks": {"electron_barrier_ev": 3.09, "hole_barrier_ev": 3.392, "percent_with_a_gap": 80.0}, "partly_crystallised": false, "strongest_bragg_peak_of_the_cations": 0.184, "mean_atom_of_the_channel_faces": {"bonds_to_insulator_anions": 2.062, "bonds_to_insulator_cations": 0.188, "bonds_along_the_face": 0.0, "share_with_under_four_bonds": 0.0}, "largest_force_left_ev_angstrom": 0.123, "quench_ps": 13.8, "structure_from_learned_potential": {"lattice_angstrom": [[10.99, 0.0, 0.0], [0.0, 10.99, 0.0], [0.0, 0.0, 31.954]], "sites_fractional": [["Si", 0.9815, 0.9881, 0.4187], ["Si", 0.2843, 0.2859, 0.4266], ["Si", 0.0375, 0.5133, 0.4362], ["Si", 0.2274, 0.7192, 0.4358], ["Si", 0.5205, 0.0319, 0.4344], ["Si", 0.74, 0.2316, 0.4291], ["Si", 0.4917, 0.4845, 0.4346], ["Si", 0.7782, 0.7901, 0.4294], ["Ge", 0.133, 0.3843, 0.386], ["Si", 0.3843, 0.1322, 0.3882], ["Ge", 0.1271, 0.86, 0.3875], ["Si", 0.3804, 0.6278, 0.3923], ["Ge", 0.629, 0.3783, 0.3896], ["Si", 0.8724, 0.1308, 0.3816], ["Ge", 0.6205, 0.8818, 0.3897], ["Si", 0.8867, 0.6291, 0.394], ["Si", 0.0044, 0.2562, 0.3437], ["Ge", 0.2543, 0.0004, 0.3461], ["Si", 0.9978, 0.7449, 0.3439], ["Ge", 0.2594, 0.5094, 0.3435], ["Si", 0.5046, 0.2535, 0.344], ["Ge", 0.7461, 0.0005, 0.3421], ["Si", 0.4992, 0.7514, 0.3464], ["Ge", 0.7583, 0.5062, 0.3472], ["Si", 0.1236, 0.1264, 0.3009], ["Si", 0.3764, 0.3736, 0.3009], ["Si", 0.1236, 0.6264, 0.3009], ["Si", 0.3764, 0.8736, 0.3009], ["Si", 0.6236, 0.1264, 0.3009], ["Si", 0.8764, 0.3736, 0.3009], ["Si", 0.6236, 0.6264, 0.3009], ["Si", 0.8764, 0.8736, 0.3009], ["Si", 0.9986, 0.0014, 0.2589], ["Si", 0.2514, 0.2486, 0.2589], ["Si", 0.9986, 0.5014, 0.2589], ["Si", 0.2514, 0.7486, 0.2589], ["Si", 0.4986, 0.0014, 0.2589], ["Si", 0.7514, 0.2486, 0.2589], ["Si", 0.4986, 0.5014, 0.2589], ["Si", 0.7514, 0.7486, 0.2589], ["Ge", 0.1236, 0.3736, 0.2159], ["Si", 0.3764, 0.1264, 0.2159], ["Ge", 0.1236, 0.8736, 0.2159], ["Si", 0.3764, 0.6264, 0.2159], ["Ge", 0.6236, 0.3736, 0.2159], ["Si", 0.8764, 0.1264, 0.2159], ["Ge", 0.6236, 0.8736, 0.2159], ["Si", 0.8764, 0.6264, 0.2159], ["Si", 0.9986, 0.2486, 0.172], ["Ge", 0.2514, 0.0014, 0.172], ["Si", 0.9986, 0.7486, 0.172], ["Ge", 0.2514, 0.5014, 0.172], ["Si", 0.4986, 0.2486, 0.172], ["Ge", 0.7514, 0.0014, 0.172], ["Si", 0.4986, 0.7486, 0.172], ["Ge", 0.7514, 0.5014, 0.172], ["Si", 0.1236, 0.1264, 0.129], ["Si", 0.3764, 0.3736, 0.129], ["Si", 0.1236, 0.6264, 0.129], ["Si", 0.3764, 0.8736, 0.129], ["Si", 0.6236, 0.1264, 0.129], ["Si", 0.8764, 0.3736, 0.129], ["Si", 0.6236, 0.6264, 0.129], ["Si", 0.8764, 0.8736, 0.129], ["Si", 0.994, 0.0032, 0.0856], ["Si", 0.2457, 0.2484, 0.0871], ["Si", 0.9944, 0.5042, 0.0864], ["Si", 0.2593, 0.7409, 0.0904], ["Si", 0.5013, 0.0013, 0.0862], ["Si", 0.7446, 0.2518, 0.0859], ["Si", 0.5025, 0.4986, 0.0864], ["Si", 0.7506, 0.7541, 0.0833], ["Ge", 0.1078, 0.3645, 0.0447], ["Si", 0.3786, 0.1327, 0.0451], ["Ge", 0.1306, 0.8645, 0.0508], ["Si", 0.3931, 0.6385, 0.0459], ["Ge", 0.6057, 0.3617, 0.0394], ["Si", 0.8672, 0.131, 0.0423], ["Ge", 0.608, 0.8668, 0.0391], ["Si", 0.8802, 0.6309, 0.0393], ["Si", 0.9678, 0.2652, 0.996], ["Ge", 0.283, 0.9676, 0.0106], ["Si", 0.0481, 0.7246, 0.0023], ["Ge", 0.2608, 0.4939, 0.0151], ["Si", 0.4266, 0.2817, 0.9933], ["Ge", 0.7176, 0.0261, 0.9982], ["Si", 0.482, 0.7551, 0.9844], ["Ge", 0.7616, 0.4768, 0.0023], ["Si", 0.3977, 0.8464, 0.7998], ["Si", 0.4545, 0.6954, 0.7226], ["Si", 0.4662, 0.3987, 0.6372], ["O", 0.1826, 0.0117, 0.9696], ["Si", 0.679, 0.5659, 0.6745], ["N", 0.1256, 0.2368, 0.797], ["O", 0.9812, 0.4141, 0.4689], ["O", 0.1401, 0.61, 0.9821], ["O", 0.3014, 0.1026, 0.8465], ["O", 0.7189, 0.7667, 0.4756], ["Si", 0.9219, 0.518, 0.8718], ["O", 0.8506, 0.1171, 0.8956], ["Si", 0.1774, 0.0118, 0.6243], ["O", 0.3792, 0.7924, 0.6937], ["O", 0.7683, 0.8525, 0.554], ["N", 0.148, 0.7311, 0.5416], ["O", 0.4718, 0.7541, 0.7702], ["Si", 0.1562, 0.2491, 0.7451], ["O", 0.6827, 0.5954, 0.7906], ["Si", 0.4431, 0.1005, 0.8344], ["O", 0.2461, 0.8832, 0.9036], ["O", 0.8531, 0.6275, 0.8452], ["N", 0.6023, 0.6682, 0.7081], ["O", 0.3715, 0.8562, 0.9829], ["O", 0.9494, 0.7435, 0.5973], ["Si", 0.7287, 0.1509, 0.7088], ["N", 0.632, 0.1298, 0.452], ["O", 0.0045, 0.4346, 0.8391], ["O", 0.926, 0.9672, 0.709], ["Si", 0.6851, 0.4669, 0.908], ["O", 0.3082, 0.997, 0.6465], ["O", 0.5122, 0.6236, 0.5558], ["O", 0.3477, 0.8821, 0.5456], ["Si", 0.6149, 0.2857, 0.575], ["Si", 0.3275, 0.9281, 0.4978], ["O", 0.45, 0.9837, 0.4769], ["O", 0.4972, 0.9463, 0.8286], ["O", 0.4546, 0.3788, 0.757], ["O", 0.7158, 0.0448, 0.8158], ["O", 0.0724, 0.7877, 0.9513], ["O", 0.2204, 0.0278, 0.5017], ["Si", 0.2968, 0.7651, 0.8788], ["O", 0.3266, 0.7016, 0.5985], ["Si", 0.7985, 0.1534, 0.6193], ["O", 0.0746, 0.0526, 0.657], ["O", 0.7688, 0.8551, 0.6563], ["O", 0.0104, 0.2011, 0.9526], ["Si", 0.9892, 0.7239, 0.7354], ["O", 0.6696, 0.0194, 0.6986], ["N", 0.9934, 0.5675, 0.913], ["O", 0.9234, 0.7084, 0.516], ["Si", 0.9211, 0.6505, 0.6354], ["N", 0.0312, 0.2093, 0.5205], ["O", 0.7894, 0.0401, 0.5114], ["O", 0.7648, 0.5211, 0.7146], ["O", 0.8712, 0.3694, 0.9833], ["Si", 0.6603, 0.955, 0.6531], ["O", 0.6043, 0.4079, 0.548], ["O", 0.0918, 0.4937, 0.5456], ["O", 0.2616, 0.155, 0.7311], ["Si", 0.1304, 0.1361, 0.4874], ["Si", 0.251, 0.8025, 0.5728], ["N", 0.8416, 0.168, 0.6705], ["O", 0.6796, 0.7946, 0.8275], ["N", 0.6615, 0.1152, 0.9481], ["O", 0.2908, 0.8102, 0.4698], ["Si", 0.0343, 0.1757, 0.5731], ["N", 0.2767, 0.7898, 0.827], ["Si", 0.1587, 0.1206, 0.8327], ["Si", 0.7595, 0.0269, 0.9208], ["O", 0.5252, 0.1472, 0.8729], ["O", 0.6867, 0.9418, 0.888], ["Si", 0.3646, 0.0662, 0.7487], ["Si", 0.3536, 0.4275, 0.7234], ["Si", 0.0054, 0.7766, 0.5515], ["O", 0.8878, 0.3945, 0.5457], ["O", 0.8786, 0.2397, 0.8205], ["O", 0.4431, 0.7517, 0.8809], ["O", 0.6888, 0.0517, 0.6164], ["O", 0.228, 0.6517, 0.901], ["Si", 0.7093, 0.651, 0.8377], ["Si", 0.7214, 0.6393, 0.7441], ["Si", 0.1371, 0.9204, 0.9342], ["Si", 0.9963, 0.4338, 0.5785], ["N", 0.459, 0.1456, 0.7831], ["O", 0.5282, 0.9003, 0.6444], ["Si", 0.9739, 0.0996, 0.6901], ["Si", 0.779, 0.7377, 0.5208], ["O", 0.2187, 0.2402, 0.4691], ["Si", 0.5987, 0.5399, 0.5271], ["Si", 0.8624, 0.8398, 0.6946], ["O", 0.6135, 0.1787, 0.5398], ["Si", 0.5626, 0.2037, 0.9204], ["O", 0.6134, 0.2416, 0.7179], ["O", 0.3682, 0.5744, 0.7231], ["O", 0.5074, 0.2802, 0.61], ["N", 0.8316, 0.755, 0.7414], ["O", 0.7004, 0.5266, 0.954], ["Si", 0.5361, 0.686, 0.9141], ["O", 0.9889, 0.9209, 0.5409], ["Si", 0.5451, 0.2648, 0.7634], ["O", 0.7264, 0.6072, 0.5337], ["Si", 0.3809, 0.5863, 0.5732], ["O", 0.775, 0.6199, 0.6405], ["Si", 0.7004, 0.1508, 0.4998], ["O", 0.7399, 0.2788, 0.6021], ["O", 0.5868, 0.4751, 0.6511], ["N", 0.144, 0.6041, 0.4639], ["O", 0.5895, 0.7891, 0.9472], ["Si", 0.1757, 0.8715, 0.7942], ["N", 0.9021, 0.093, 0.5856], ["N", 0.0924, 0.7823, 0.7638], ["N", 0.0729, 0.1964, 0.8695], ["O", 0.4435, 0.2064, 0.9495], ["O", 0.3082, 0.5563, 0.5298], ["N", 0.9751, 0.7277, 0.6804], ["O", 0.9774, 0.5214, 0.6189], ["O", 0.3861, 0.3827, 0.444], ["N", 0.6272, 0.5963, 0.8812], ["Si", 0.6543, 0.9322, 0.84], ["Si", 0.9239, 0.3202, 0.5029], ["Si", 0.4095, 0.9245, 0.6733], ["O", 0.0335, 0.9894, 0.9091], ["O", 0.1612, 0.1078, 0.5859], ["O", 0.1083, 0.9866, 0.8179], ["O", 0.2143, 0.3836, 0.7338], ["O", 0.5546, 0.5297, 0.4785], ["N", 0.3322, 0.3911, 0.982], ["Si", 0.1098, 0.6343, 0.9302], ["O", 0.0446, 0.0778, 0.4522], ["O", 0.8837, 0.8924, 0.4386], ["Si", 0.8553, 0.9777, 0.5507], ["O", 0.0379, 0.203, 0.7188], ["O", 0.6042, 0.3427, 0.9097], ["Si", 0.0137, 0.2905, 0.8311], ["O", 0.8195, 0.9527, 0.9596], ["O", 0.8056, 0.1476, 0.7515], ["Si", 0.7651, 0.1771, 0.7991], ["O", 0.4489, 0.6332, 0.9525], ["O", 0.0356, 0.3038, 0.5991], ["O", 0.8092, 0.4272, 0.8848], ["O", 0.6535, 0.2756, 0.7979], ["Si", 0.1686, 0.5922, 0.5185], ["O", 0.3869, 0.3685, 0.6781], ["N", 0.3061, 0.9421, 0.7721], ["O", 0.3815, 0.4758, 0.6057], ["N", 0.7939, 0.2647, 0.48], ["O", 0.1626, 0.8782, 0.6037], ["Si", 0.9927, 0.1316, 0.9084], ["O", 0.4441, 0.0197, 0.7098]]}, "structure_after_r2scan": {"lattice_angstrom": [[10.99, 0.0, 0.0], [0.0, 10.99, 0.0], [0.0, 0.0, 31.954]], "sites_fractional": [["Si", 0.9783, 0.988, 0.4182], ["Si", 0.2834, 0.2853, 0.4263], ["Si", 0.0343, 0.513, 0.4351], ["Si", 0.2271, 0.7191, 0.435], ["Si", 0.5174, 0.0318, 0.4335], ["Si", 0.7371, 0.2304, 0.4282], ["Si", 0.4885, 0.4841, 0.4337], ["Si", 0.778, 0.7911, 0.429], ["Ge", 0.1308, 0.3821, 0.386], ["Si", 0.3826, 0.1326, 0.3879], ["Ge", 0.1254, 0.8606, 0.3877], ["Si", 0.3793, 0.6279, 0.3921], ["Ge", 0.6281, 0.3789, 0.3895], ["Si", 0.8703, 0.1307, 0.3811], ["Ge", 0.6182, 0.8803, 0.3899], ["Si", 0.8855, 0.6299, 0.394], ["Si", 0.003, 0.2548, 0.3431], ["Ge", 0.2536, 0.0001, 0.3458], ["Si", 0.9976, 0.7451, 0.3436], ["Ge", 0.2584, 0.5082, 0.3433], ["Si", 0.504, 0.2532, 0.3436], ["Ge", 0.7445, 0.9995, 0.3418], ["Si", 0.4984, 0.7505, 0.3457], ["Ge", 0.7581, 0.5066, 0.3464], ["Si", 0.1236, 0.1264, 0.3009], ["Si", 0.3764, 0.3736, 0.3009], ["Si", 0.1236, 0.6264, 0.3009], ["Si", 0.3764, 0.8736, 0.3009], ["Si", 0.6236, 0.1264, 0.3009], ["Si", 0.8764, 0.3736, 0.3009], ["Si", 0.6236, 0.6264, 0.3009], ["Si", 0.8764, 0.8736, 0.3009], ["Si", 0.9986, 0.0014, 0.2589], ["Si", 0.2514, 0.2486, 0.2589], ["Si", 0.9986, 0.5014, 0.2589], ["Si", 0.2514, 0.7486, 0.2589], ["Si", 0.4986, 0.0014, 0.2589], ["Si", 0.7514, 0.2486, 0.2589], ["Si", 0.4986, 0.5014, 0.2589], ["Si", 0.7514, 0.7486, 0.2589], ["Ge", 0.1236, 0.3736, 0.2159], ["Si", 0.3764, 0.1264, 0.2159], ["Ge", 0.1236, 0.8736, 0.2159], ["Si", 0.3764, 0.6264, 0.2159], ["Ge", 0.6236, 0.3736, 0.2159], ["Si", 0.8764, 0.1264, 0.2159], ["Ge", 0.6236, 0.8736, 0.2159], ["Si", 0.8764, 0.6264, 0.2159], ["Si", 0.9986, 0.2486, 0.172], ["Ge", 0.2514, 0.0014, 0.172], ["Si", 0.9986, 0.7486, 0.172], ["Ge", 0.2514, 0.5014, 0.172], ["Si", 0.4986, 0.2486, 0.172], ["Ge", 0.7514, 0.0014, 0.172], ["Si", 0.4986, 0.7486, 0.172], ["Ge", 0.7514, 0.5014, 0.172], ["Si", 0.1236, 0.1264, 0.129], ["Si", 0.3764, 0.3736, 0.129], ["Si", 0.1236, 0.6264, 0.129], ["Si", 0.3764, 0.8736, 0.129], ["Si", 0.6236, 0.1264, 0.129], ["Si", 0.8764, 0.3736, 0.129], ["Si", 0.6236, 0.6264, 0.129], ["Si", 0.8764, 0.8736, 0.129], ["Si", 0.9961, 0.0005, 0.0859], ["Si", 0.2463, 0.2465, 0.0871], ["Si", 0.9963, 0.5013, 0.0864], ["Si", 0.26, 0.7401, 0.0904], ["Si", 0.5029, 0.9989, 0.0863], ["Si", 0.7458, 0.2509, 0.0861], ["Si", 0.5037, 0.4973, 0.0861], ["Si", 0.7518, 0.7533, 0.0835], ["Ge", 0.1087, 0.3617, 0.0442], ["Si", 0.3789, 0.129, 0.0451], ["Ge", 0.1308, 0.8623, 0.0498], ["Si", 0.3925, 0.6361, 0.0452], ["Ge", 0.6066, 0.3584, 0.0385], ["Si", 0.8699, 0.1286, 0.043], ["Ge", 0.6109, 0.8655, 0.0383], ["Si", 0.8806, 0.6287, 0.0394], ["Si", 0.9685, 0.2612, 0.9968], ["Ge", 0.2853, 0.9631, 0.0103], ["Si", 0.0504, 0.7194, 0.0025], ["Ge", 0.2647, 0.4874, 0.0166], ["Si", 0.4279, 0.2762, 0.9937], ["Ge", 0.7212, 0.0253, 0.999], ["Si", 0.4839, 0.7511, 0.9859], ["Ge", 0.7642, 0.4736, 0.0029], ["Si", 0.3997, 0.8388, 0.8001], ["Si", 0.455, 0.6906, 0.7224], ["Si", 0.4648, 0.3976, 0.6366], ["O", 0.1867, 0.0066, 0.9684], ["Si", 0.679, 0.5627, 0.6739], ["N", 0.1248, 0.2288, 0.7966], ["O", 0.9764, 0.4152, 0.4682], ["O", 0.1377, 0.6044, 0.982], ["O", 0.3022, 0.097, 0.8457], ["O", 0.7152, 0.7667, 0.4749], ["Si", 0.9236, 0.5119, 0.8712], ["O", 0.8522, 0.1128, 0.896], ["Si", 0.1753, 0.0097, 0.6231], ["O", 0.3789, 0.7866, 0.6932], ["O", 0.7658, 0.8517, 0.5535], ["N", 0.1442, 0.7294, 0.5405], ["O", 0.4743, 0.7487, 0.77], ["Si", 0.1563, 0.2419, 0.7449], ["O", 0.6841, 0.5913, 0.7901], ["Si", 0.4443, 0.095, 0.8341], ["O", 0.245, 0.8766, 0.902], ["O", 0.8552, 0.621, 0.8441], ["N", 0.6023, 0.6639, 0.7077], ["O", 0.374, 0.8539, 0.9817], ["O", 0.9466, 0.743, 0.5962], ["Si", 0.7281, 0.1456, 0.708], ["N", 0.6292, 0.1293, 0.4512], ["O", 0.0043, 0.4273, 0.8382], ["O", 0.9257, 0.9633, 0.7076], ["Si", 0.6872, 0.4625, 0.9081], ["O", 0.3057, 0.9904, 0.6455], ["O", 0.5085, 0.624, 0.5553], ["O", 0.343, 0.884, 0.545], ["Si", 0.6116, 0.2852, 0.574], ["Si", 0.324, 0.9279, 0.4968], ["O", 0.4461, 0.9847, 0.4763], ["O", 0.4986, 0.9397, 0.8287], ["O", 0.4547, 0.3715, 0.7567], ["O", 0.7154, 0.0387, 0.8148], ["O", 0.0739, 0.7822, 0.9506], ["O", 0.2139, 0.0245, 0.5002], ["Si", 0.2988, 0.7574, 0.8789], ["O", 0.322, 0.7026, 0.5975], ["Si", 0.7963, 0.1509, 0.6183], ["O", 0.0741, 0.0508, 0.6564], ["O", 0.7672, 0.851, 0.6551], ["O", 0.0126, 0.196, 0.9533], ["Si", 0.9898, 0.7229, 0.7341], ["O", 0.6689, 0.0137, 0.6979], ["N", 0.9964, 0.5616, 0.9119], ["O", 0.9191, 0.7067, 0.515], ["Si", 0.92, 0.6489, 0.6341], ["N", 0.0288, 0.2091, 0.5197], ["O", 0.785, 0.041, 0.5115], ["O", 0.7648, 0.518, 0.714], ["O", 0.8717, 0.3643, 0.9834], ["Si", 0.6585, 0.9509, 0.6521], ["O", 0.6021, 0.4093, 0.5483], ["O", 0.0888, 0.4921, 0.5442], ["O", 0.2592, 0.1449, 0.7312], ["Si", 0.1273, 0.1361, 0.486], ["Si", 0.2462, 0.8025, 0.5713], ["N", 0.84, 0.1645, 0.6697], ["O", 0.6837, 0.79, 0.8274], ["N", 0.6619, 0.1119, 0.948], ["O", 0.2904, 0.8074, 0.4699], ["Si", 0.0324, 0.1746, 0.572], ["N", 0.2786, 0.7808, 0.8268], ["Si", 0.1588, 0.1134, 0.8325], ["Si", 0.7602, 0.0235, 0.9212], ["O", 0.5258, 0.143, 0.8725], ["O", 0.6891, 0.9385, 0.8878], ["Si", 0.3644, 0.0579, 0.7484], ["Si", 0.3541, 0.422, 0.7233], ["Si", 0.0017, 0.7754, 0.55], ["O", 0.8845, 0.3929, 0.5449], ["O", 0.8789, 0.2321, 0.8199], ["O", 0.4455, 0.7462, 0.8812], ["O", 0.6867, 0.0489, 0.616], ["O", 0.2316, 0.6449, 0.9019], ["Si", 0.7112, 0.6458, 0.8376], ["Si", 0.7216, 0.6364, 0.7436], ["Si", 0.1392, 0.9151, 0.9337], ["Si", 0.994, 0.4322, 0.5771], ["N", 0.4602, 0.1373, 0.7824], ["O", 0.5268, 0.8955, 0.6436], ["Si", 0.9726, 0.097, 0.6891], ["Si", 0.775, 0.7373, 0.5199], ["O", 0.2184, 0.2392, 0.4691], ["Si", 0.595, 0.5401, 0.5265], ["Si", 0.8603, 0.8365, 0.6935], ["O", 0.6088, 0.179, 0.5388], ["Si", 0.5631, 0.2006, 0.9204], ["O", 0.612, 0.235, 0.717], ["O", 0.3692, 0.569, 0.7236], ["O", 0.5037, 0.2794, 0.609], ["N", 0.8316, 0.7515, 0.7401], ["O", 0.7033, 0.5208, 0.954], ["Si", 0.5392, 0.6827, 0.9151], ["O", 0.9857, 0.9197, 0.5393], ["Si", 0.5452, 0.2573, 0.7627], ["O", 0.7222, 0.6078, 0.5335], ["Si", 0.3774, 0.5868, 0.5727], ["O", 0.7744, 0.6166, 0.6398], ["Si", 0.6963, 0.151, 0.4989], ["O", 0.736, 0.2758, 0.6015], ["O", 0.5872, 0.4712, 0.6506], ["N", 0.1421, 0.6034, 0.4628], ["O", 0.5919, 0.7864, 0.9477], ["Si", 0.1778, 0.8638, 0.7943], ["N", 0.9008, 0.0907, 0.5851], ["N", 0.0925, 0.7744, 0.7641], ["N", 0.0729, 0.1891, 0.8692], ["O", 0.4441, 0.2025, 0.9493], ["O", 0.3046, 0.5545, 0.5298], ["N", 0.9737, 0.7235, 0.6795], ["O", 0.976, 0.5201, 0.6175], ["O", 0.3835, 0.383, 0.4443], ["N", 0.6306, 0.5932, 0.8816], ["Si", 0.6562, 0.9269, 0.84], ["Si", 0.9205, 0.3198, 0.5017], ["Si", 0.4074, 0.9185, 0.6723], ["O", 0.0347, 0.9843, 0.9092], ["O", 0.1596, 0.1074, 0.5853], ["O", 0.1098, 0.9788, 0.8176], ["O", 0.2159, 0.376, 0.7341], ["O", 0.551, 0.5285, 0.4781], ["N", 0.3384, 0.3888, 0.9825], ["Si", 0.111, 0.6296, 0.9302], ["O", 0.0401, 0.0823, 0.4506], ["O", 0.8807, 0.895, 0.4399], ["Si", 0.8527, 0.9768, 0.5497], ["O", 0.0371, 0.1998, 0.718], ["O", 0.6041, 0.3396, 0.9094], ["Si", 0.014, 0.2831, 0.8308], ["O", 0.8206, 0.9498, 0.96], ["O", 0.8052, 0.1415, 0.7506], ["Si", 0.7656, 0.1707, 0.7982], ["O", 0.4526, 0.6286, 0.9531], ["O", 0.0329, 0.3025, 0.5982], ["O", 0.8102, 0.4219, 0.8843], ["O", 0.6541, 0.2695, 0.7969], ["Si", 0.1658, 0.5908, 0.517], ["O", 0.3872, 0.365, 0.6777], ["N", 0.3084, 0.934, 0.7723], ["O", 0.3803, 0.4789, 0.6064], ["N", 0.7905, 0.2641, 0.4794], ["O", 0.157, 0.8769, 0.6025], ["Si", 0.9941, 0.1264, 0.9091], ["O", 0.442, 0.0138, 0.7087]]}, "definitions": "The barrier for holes is the channel's valence edge less the insulator's, and that for electrons is the insulator's conduction edge less the channel's. By our own rule, the glass's valence edge passes over one filled level for every 20 anions, which in oxides usually puts it 0.2 to 0.7 eV under the highest, and with nitrogen can put it further. Its conduction edge passes over up to as many empty levels that are spread over fewer than ten atoms.", "run_times": ["r²SCAN and HSE06 on the channel's crystal in our DFT code (8 atoms): 120 s on 16 vCPUs (Intel Xeon).", "melt, quench and vibrations of the glass with PET-MAD, 6 runs (121 atoms): 1,526 to 1,768 s each on 4 vCPUs (Intel Xeon).", "r²SCAN relaxation of the glass in our DFT code, 6 runs (121 atoms): 119 to 493 s each on 16 vCPUs (AMD EPYC, Intel Xeon).", "levels of the glass in our DFT code, once with HSE06 and twice with dielectric-dependent PBE0, 6 runs (121 atoms): 172 to 542 s each on 16 vCPUs (AMD EPYC, Intel Xeon).", "melt and quench of the insulator on the channel with PET-MAD, 10 runs (238 atoms): 683 to 1,544 s each on 16 vCPUs (AMD EPYC, Intel Xeon).", "r²SCAN relaxation of the stack in our DFT code, 10 runs (238 atoms): 141 to 377 s each on 16 vCPUs (AMD EPYC, Intel Xeon)."]}